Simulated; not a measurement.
{"formula": "C16H14N2O4Pb", "space_group": "C2/c", "property": "orbital make-up of the electronic states", "method": {"name": "r²SCAN+rVV10, with Löwdin's projections of the states", "program": "our DFT code", "known_error": "In our tests on 61 crystals, our DFT code and VASP agreed within 0.05 eV on a centre and 1 point on a share nine times in ten, but another choice of orbitals often changes a share by 10 to 60% of itself, and typically moves a centre by 0.1 eV, or by 0.3 for an early metal's d and 0.7 for a metal's p."}, "notes": ["Our DFT code projects the states on free atoms' orbitals, made orthogonal by Löwdin's method, and our own script averages over energy, so counts and shares are approximate.", "A shell's centre is the mean energy of the middle 80% of its filled states, over all its element's atoms, and its marks are the means around their 10% and 90% points. Its count includes its share of the bonds, so a formally empty shell has one too.", "Energies are from the valence-band top, and states are counted down to −12 eV, or −17 for Pb 6s. A shell may have gaps between its marks, so its centre is a mean and needn't be a level. Weight in a distant band can pull a mark far out, and the centre too.", "The shares of the highest filled and the lowest empty state are means over any states that are degenerate with them. Those within 0.3 eV can differ, since a flatter band nearby can outweigh that state.", "The rest of the states lies in shells that aren't named, such as most elements' outer s, or in no orbital, as between the atoms.", "These states are calculated without spin–orbit coupling, which would split Pb 6p.", "The remaining notes are on the crystal's structure and ground state.", "The gap in r²SCAN+rVV10 is typically 20 to 30% too narrow, by our tests."], "caution": "Some of these results are doubtful; see the notes after them.", "values": {"filled_shells": {"N 2p": {"electrons_per_atom": 3.5, "centre_eV": -4.81, "lower_mark_eV": -10.3, "upper_mark_eV": -1.6}, "H 1s": {"electrons_per_atom": 0.7, "centre_eV": -5.8, "lower_mark_eV": -9.3, "upper_mark_eV": -3.6}, "Pb 6s": {"electrons_per_atom": 1.9, "centre_eV": -5.17, "lower_mark_eV": -8.5, "upper_mark_eV": -0.3}, "Pb 6p": {"electrons_per_atom": 1.0, "centre_eV": -3.17, "lower_mark_eV": -7.3, "upper_mark_eV": -1.3}, "C 2p": {"electrons_per_atom": 2.6, "centre_eV": -5.39, "lower_mark_eV": -9.3, "upper_mark_eV": -1.9}, "O 2p": {"electrons_per_atom": 4.7, "centre_eV": -3.1, "lower_mark_eV": -6.9, "upper_mark_eV": -0.7}}, "shares_within_0.3_eV_of_the_valence_band_top_percent": {"O 2p": 60, "Pb 6s": 18, "C 2p": 11, "N 2p": 3, "Pb 6p": 2, "H 1s": 1, "the rest": 4}, "shares_within_0.3_eV_of_the_conduction_band_bottom_percent": {"C 2p": 76, "N 2p": 20, "the rest": 4}, "shares_of_the_highest_filled_state_percent": {"O 2p": 62, "Pb 6s": 17, "C 2p": 11, "N 2p": 2, "Pb 6p": 2, "H 1s": 1, "the rest": 4}, "shares_of_the_lowest_empty_state_percent": {"C 2p": 70, "N 2p": 24, "O 2p": 1, "the rest": 4}}, "structure": {"cell": {"a": 10.88, "b": 20.422, "c": 6.92, "beta": 106.18}, "sites": [["N", "8f", 0.068, 0.1575, 0.4486], ["H", "8f", 0.0675, 0.3811, 0.427], ["H", "8f", 0.0841, 0.4105, 0.897], ["H", "8f", 0.0824, 0.5022, 0.4159], ["H", "8f", 0.1539, 0.109, 0.71], ["H", "8f", 0.1779, 0.3194, 0.7371], ["H", "8f", 0.1574, 0.4501, 0.1284], ["H", "8f", 0.2242, 0.2091, 0.9093], ["Pb", "4e", 0, 0.0538, 0.25], ["C", "8f", 0.0361, 0.3356, 0.3476], ["C", "8f", 0.0359, 0.2154, 0.3544], ["C", "8f", 0.0724, 0.2758, 0.4546], ["C", "8f", 0.1317, 0.1568, 0.6415], ["C", "8f", 0.1439, 0.2738, 0.6586], ["C", "8f", 0.1381, 0.4535, 0.9649], ["C", "8f", 0.1715, 0.214, 0.7525], ["C", "8f", 0.2349, 0.0428, 0.083], ["O", "8f", 0.1805, 0.0125, 0.5698], ["O", "8f", 0.1888, 0.0951, 0.1304]], "relaxed_in": "r²SCAN+rVV10", "starting_structure": "a measured one from the Crystallography Open Database"}, "ground_state": {"method": "r²SCAN+rVV10", "program": "our DFT code", "energy_above_hull_meV_per_atom": 151, "magnetic_order": "none"}, "notes_on_the_results": {"notes": ["What a shell has below the lowest energy that is counted, as in the 2s bands of N, O and F, is left out, so its count can be short. That limit may run through a band here, so the marks and centres of N 2p may depend on it.", "The remaining notes are on the crystal's structure and ground state.", "Its volume ends 7% smaller and its cell's c ends 7% shorter than in the measured structure from which it began. The calculation leaves out thermal and zero-point expansion."]}, "run_times": {"this_property": ["Our DFT code, r²SCAN+rVV10 single point with density of states (74 atoms, 36 k-points, 324-point k-mesh for the density of states): 4.7 min on 16 vCPUs (AMD EPYC)."]}}